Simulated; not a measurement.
{"formula": "La3MgAlS7", "space_group": "P6_3", "property": "electronic permittivity and Born charges", "method": {"name": "HSE06 perturbation theory, with the ions held, on the structure from r²SCAN", "program": "dft", "known_error": "In our tests of HSE06 on 19 crystals without moments, the electronic permittivity was typically 2% from the measured one, and at worst 35% too low."}, "notes": ["Those differ slightly, which adds to the error of any difference between the runs, and can by itself fail a check.", "The indices and the reflectance, at normal incidence, hold well below the gap and above the vibrations, and the polarisability is by Clausius and Mossotti's relation. A single permittivity is a mean over directions, and the single index and the reflectance follow from the mean electronic permittivity. The principal indices are listed lowest first, and the birefringence is their spread.", "Tensors have x along a and y in the plane of a and b, and a Born tensor is that of the atom at its site's listed position, with a row for each direction of the field. An element's sites are numbered in the structure's order.", "The structure's stability wasn't tested in HSE06.", "The remaining notes are on the crystal's structure and ground state.", "The gap in r²SCAN is typically 20 to 30% too narrow, by our tests."], "caution": "Some of these results are doubtful; see the notes after them.", "structure": {"cell": {"a": 10.251, "c": 6.116}, "sites": [["La", "6c", 0.1396, 0.376, 0], ["Mg", "2a", 0, 0, 0.2909], ["Al", "2b", "1/3", "2/3", 0.4201], ["S", "2b", "1/3", "2/3", 0.7834], ["S", "6c", 0.0886, 0.234, 0.5473], ["S", "6c", 0.1031, 0.5833, 0.2743]], "relaxed_in": "r²SCAN", "starting_structure": "a calculated one from the Materials Project"}, "values": {"electronic_permittivity": 5.74, "refractive_index": 2.4, "principal_refractive_indices": [2.378, 2.404, 2.404], "birefringence": 0.027, "reflectance_below_the_gap": 0.169, "electronic_polarisability_Å3_per_formula_unit": 40.7, "electronic_permittivity_tensor": [[5.78, 0, 0], [0, 5.78, 0], [0, 0, 5.65]], "born_charges_e": [{"site": "La", "mean": 4.17, "tensor": [[3.78, -0.12, 0.3], [-0.05, 4.96, 0.51], [0.3, 0.16, 3.78]]}, {"site": "Mg", "mean": 2.06, "tensor": [[1.93, -0.01, 0], [0.01, 1.93, 0], [0, 0, 2.33]]}, {"site": "Al", "mean": 2.55, "tensor": [[2.33, 0.08, 0], [-0.08, 2.33, 0], [0, 0, 2.99]]}, {"site": "S1", "mean": -2.34, "tensor": [[-2.17, -0.02, 0], [0.02, -2.17, 0], [0, 0, -2.68]]}, {"site": "S2", "mean": -2.59, "tensor": [[-2.95, -0.1, 0.08], [-0.19, -2.14, -0.27], [0.03, -0.18, -2.69]]}, {"site": "S3", "mean": -2.34, "tensor": [[-2.65, 0.2, 0.25], [0.25, -2.39, -0.2], [0.35, -0.17, -1.96]]}]}, "ground_state": {"method": "r²SCAN", "program": "dft", "energy_above_hull_meV_per_atom": 0, "magnetic_order": "none"}, "notes_on_the_results": {"notes": ["The field's k-mesh was a little too coarse. So HSE06's response is corrected by two thirds of the change that r²SCAN shows from that mesh to a converged one, since HSE06's electronic permittivity changed by about that share in our tests. Uncorrected, the mean electronic permittivity is 5.69."]}, "run_times": {"this_property": ["HSE06 single point (24 atoms, 12 k-points): 44 s on 16 vCPUs (AMD EPYC).", "HSE06 DFPT permittivity and Born charges with their ground state (24 atoms, 12 k-points): 11 min on 32 vCPUs (Intel Xeon).", "r²SCAN DFPT permittivity and Born charges with their ground state (24 atoms, 12 k-points): 80 s on 16 vCPUs (AMD EPYC).", "r²SCAN DFPT permittivity and Born charges with their ground state (24 atoms, 36 k-points, further k-points of its own for the field's response): 21 s on 16 vCPUs (AMD EPYC).", "Together these used 6.4 vCPU-hours."]}}